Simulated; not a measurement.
{"formula": "Ca2InNbO6", "space_group": "P2_1/c", "property": "Seebeck coefficient against doping and temperature", "of": {"carriers": "holes"}, "method": {"name": "Boltzmann equation at a constant relaxation time, on HSE06's bands with spin–orbit coupling, as our own script fitted them to its levels and r²SCAN's", "program": "The DFT code and BoltzTraP2 26.3.1", "known_error": "In our only tests with gaps over 1 eV in r²SCAN, on three oxides and TiCoSb, whose gaps reach 2.2 eV, it fell short of all 14 measured coefficients, typically by a third."}, "notes": ["BoltzTraP2 interpolated the bands from 262 k-points that symmetry leaves distinct, and misses further points near the edges by about 2 meV.", "Each mass is that of one parabolic band with as many holes and the same conductivity or Seebeck coefficient.", "The values without an axis are for grains of all orientations side by side. In so low a symmetry the axes are the conductivity's principal ones, which are found anew at each doping and temperature.", "While one sign of carrier conducts, the coefficient depends on how the relaxation time changes with energy, and not on its length. The second set of values has scattering in proportion to the density of states, which in doped crystals missed measurements by more, nearly always falling short, and sometimes had the wrong sign.", "Doping only moves the Fermi level in the static crystal's bands, which is crude at 10²¹ per cm³. Phonon drag and polarons are left out, and whether the crystal can be so doped or so heated isn't calculated.", "The remaining notes are on the crystal's structure and ground state.", "In a wide-gap oxide of Ti, V, Nb, Ta, Mo or W, the gap in r²SCAN is typically 0 to 15% below the measured edge of absorption, by our tests."], "caution": "Some of these results are doubtful; see the notes after them.", "values": {"net_doping_per_cm3": [1e+18, 1e+19, 1e+20, 1e+21], "seebeck_coefficient_microvolt_per_K": {"300 K": [789, 590, 392, 195], "600 K": [849, 651, 453, 255], "900 K": [886, 688, 490, 292]}, "seebeck_coefficient_with_scattering_by_density_of_states_microvolt_per_K": {"300 K": [752, 554, 356, 164], "600 K": [825, 626, 428, 232], "900 K": [868, 670, 472, 275]}, "seebeck_coefficient_by_axis_microvolt_per_K": {"best conducting": {"300 K": [789, 591, 393, 197], "600 K": [854, 655, 457, 259], "900 K": [888, 689, 491, 293]}, "second": {"300 K": [784, 586, 387, 190], "600 K": [846, 648, 449, 252], "900 K": [883, 685, 487, 289]}, "third": {"300 K": [793, 595, 396, 197], "600 K": [848, 650, 451, 253], "900 K": [888, 690, 492, 294]}}, "conductivity_over_relaxation_time_1e18_per_ohm_m_s": {"300 K": [0.0064, 0.064, 0.63, 5.9], "600 K": [0.004, 0.04, 0.4, 3.8], "900 K": [0.0029, 0.029, 0.29, 2.8]}, "conductivity_over_relaxation_time_by_axis_1e18_per_ohm_m_s": {"best conducting": {"300 K": [0.0073, 0.073, 0.72, 6.7], "600 K": [0.0047, 0.047, 0.47, 4.5], "900 K": [0.0035, 0.035, 0.35, 3.4]}, "second": {"300 K": [0.0064, 0.064, 0.64, 5.9], "600 K": [0.0039, 0.039, 0.39, 3.7], "900 K": [0.0028, 0.028, 0.28, 2.7]}, "third": {"300 K": [0.0054, 0.054, 0.54, 5.1], "600 K": [0.0034, 0.034, 0.34, 3.2], "900 K": [0.0025, 0.025, 0.25, 2.4]}}, "fermi_level_below_the_valence_band_top_eV": {"300 K": [-0.18, -0.12, -0.06, 0.0], "600 K": [-0.42, -0.3, -0.18, -0.06], "900 K": [-0.68, -0.5, -0.32, -0.14]}, "conductivity_mass_in_electron_masses": {"300 K": [4.4, 4.4, 4.4, 4.8], "600 K": [7.0, 7.0, 7.1, 7.4], "900 K": [9.6, 9.6, 9.7, 10]}, "seebeck_mass_in_electron_masses": {"300 K": [9.8, 9.8, 9.8, 9.2], "600 K": [7.9, 7.9, 7.9, 7.6], "900 K": [7.0, 7.0, 7.0, 6.9]}, "highest_power_factor_over_relaxation_time_1e10_W_per_m_K2_s": {"300 K": 22, "600 K": 25, "900 K": 24}, "doping_at_that_power_factor_per_cm3": {"300 K": 1e+21, "600 K": 1e+21, "900 K": 1e+21}, "seebeck_coefficient_at_that_power_factor_microvolt_per_K": {"300 K": 195, "600 K": 255, "900 K": 292}, "gap_of_these_bands_eV": 5.07}, "structure": {"cell": {"a": 5.512, "b": 5.722, "c": 9.634, "beta": 124.74}, "sites": [["Ca", "4e", 0.2327, 0.0552, 0.7473], ["In", "2a", 0, 0, 0], ["Nb", "2d", 0.5, 0, 0.5], ["O", "4e", 0.1564, 0.1897, 0.4486], ["O", "4e", 0.2547, 0.7123, 0.4403], ["O", "4e", 0.3669, 0.0407, 0.2609]], "relaxed_in": "r²SCAN", "starting_structure": "a calculated one from the Open Quantum Materials Database"}, "ground_state": {"method": "r²SCAN", "program": "dft", "energy_above_hull_meV_per_atom": 0, "magnetic_order": "none"}, "notes_on_the_results": {"notes": ["The bands are r²SCAN's, corrected by a fit to HSE06's own levels at 38 k-points. Near the edges the fit misses a point that is left out of it by about 4 meV, on average.", "The bands have a gap of 5.07 eV, against a gap of 4.04 eV in r²SCAN with spin–orbit coupling.", "Within 0.3 eV of their top, the valence bands have maxima at a point near k = (0.25, 0.31, −0.37) (4 valleys), at the zone-boundary point k = (0.5, 0, 0) (one valley), at the zone-boundary point k = (0.5, 0, −0.5) (one valley, 0.03 eV lower), at the zone-boundary point k = (0.5, 0, 0) (one valley, 0.05 eV lower) and further off at other points. Here k is in the reciprocal axes of the conventional cell. Valleys with a barrier of under 15 meV between them count as one.", "The highest power factor is sought among the dopings of 10¹⁷ to 10²¹ per cm³ that give the coefficient the carriers' own sign, and leave the Fermi level within 0.5 eV of the gap. At 300, 600 and 900 K it is still rising at one of those limits."]}, "run_times": {"this_property": ["r²SCAN+SOC single point with band energies, 7 runs (20 atoms, 36 k-points): from 17 s (bands at 8 k-points) to 42 s (bands at 63 k-points) on 16 vCPUs (AMD EPYC), summing to 3.7 min.", "Gaussian-process model of a hybrid's correction to the bands, 3 runs: 3 to 4 s each on 4 vCPUs (AMD EPYC), summing to 10 s.", "HSE06+SOC single point with band energies, 3 runs (20 atoms, 18 k-points, light settings): from 93 s (bands at 9 k-points) to 1.9 min (bands at 12 k-points) on 16 vCPUs (AMD EPYC), summing to 5.2 min.", "BoltzTraP2, band interpolation and Boltzmann transport (20 atoms, 22 bands, 262 irreducible k-points): 12 s on 4 vCPUs (AMD EPYC).", "BoltzTraP2, band interpolation and search for valleys (20 atoms, 22 bands, 262 irreducible k-points): 5 s on 4 vCPUs (AMD EPYC).", "Together these used 2.4 vCPU-hours."]}}